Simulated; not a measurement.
{"formula": "CaEu(CN2)Cl2", "space_group": "Cm", "property": "electric field gradients and quadrupole couplings", "method": {"name": "r²SCAN", "program": "dft", "known_error": "In our tests on 74 crystals, none a known magnet or with a U, 83 quadrupole couplings lay typically 10% from the measured ones, but small ones can be far off, and in four salts with nearly degenerate d orbitals Fe's Mössbauer splittings were mostly 1.6 to 3 times too large."}, "notes": ["The gradients are for atoms at rest. Vzz is the tensor's principal value of largest size. A coupling is the size of eQVzz/h, for the isotope's tabulated quadrupole moment Q (Stone, IAEA, INDC(NDS)-0833, 2021). A site's number counts its element's sites in the structure's order.", "Spin–orbit coupling is left out, which can move the gradients at and beside Eu. In our tests it moved some heavy elements' by next to nothing, and Bi's in Bi₂Se₃ by over half.", "We haven't compared a gradient at Eu with measurement, so the known error doesn't cover it.", "The gradients are those of the magnetic state, whose order, uneven filling of the orbitals or slight distortion can give a site a gradient or an asymmetry that the structure's symmetry forbids. Where it makes a site's atoms differ, the largest is given. An NQR line leaves out the hyperfine field of that order, which would split it.", "The remaining notes are on the crystal's structure and ground state.", "r²SCAN can make the volume of a compound of divalent Eu 5% too small.", "r²SCAN puts europium's filled 4f states too high, so the real gap may be much wider than r²SCAN's.", "r²SCAN can choose the wrong magnetic order, or give one to a crystal that really has none."], "caution": "Some of these results are doubtful; see the notes after them.", "values": {"sites": {"Ca": {"Vzz_1e21_V_per_m2": 1.27, "asymmetry": 0.82, "isotope": "43Ca", "quadrupole_coupling_size_MHz": 1.25, "highest_NQR_line_MHz": 0.249}, "Eu": {"Vzz_1e21_V_per_m2": 4.29, "asymmetry": 0.04, "isotope": "151Eu", "quadrupole_coupling_size_MHz": 93.8, "highest_NQR_line_MHz": 28.1}, "C": {"Vzz_1e21_V_per_m2": -4.22, "asymmetry": 0.04}, "N1": {"Vzz_1e21_V_per_m2": 1.25, "asymmetry": 0.07, "isotope": "14N", "quadrupole_coupling_size_MHz": 0.619, "highest_NQR_line_MHz": 0.475}, "N2": {"Vzz_1e21_V_per_m2": 1.45, "asymmetry": 0.02, "isotope": "14N", "quadrupole_coupling_size_MHz": 0.715, "highest_NQR_line_MHz": 0.539}, "Cl1": {"Vzz_1e21_V_per_m2": -0.76, "asymmetry": 0.84, "Vzz_axis": "along b", "isotope": "35Cl", "quadrupole_coupling_size_MHz": 1.51, "highest_NQR_line_MHz": 0.839}, "Cl2": {"Vzz_1e21_V_per_m2": 1.46, "asymmetry": 0.7, "Vzz_axis": "along a", "isotope": "35Cl", "quadrupole_coupling_size_MHz": 2.88, "highest_NQR_line_MHz": 1.55}}}, "structure": {"cell": {"a": 9.488, "b": 4.083, "c": 7.085, "beta": 98.25}, "sites": [["Ca", "2a", 0, 0, 0], ["Eu", "2a", 0.3684, 0, 0.5429], ["C", "2a", 0.6865, 0, 0.7836], ["N", "2a", 0.5693, 0, 0.8384], ["N", "2a", 0.8038, 0, 0.7294], ["Cl", "2a", 0.059, 0, 0.4143], ["Cl", "2a", 0.3149, 0, 0.1194]], "relaxed_in": "r²SCAN", "starting_structure": "a calculated one from the Open Quantum Materials Database"}, "ground_state": {"method": "r²SCAN", "program": "dft", "energy_above_hull_meV_per_atom": 6, "magnetic_order": "ferromagnetic", "kind_of_order_is_decided_in_this_method": false}, "notes_on_the_results": {"notes": ["By Löwdin's projections, Cl1's p orbital along the axis of Vzz holds 1.84 electrons, and the two across it 1.82 each on average; Cl2's p orbital along the axis of Vzz holds 1.84 electrons, and the two across it 1.85 each on average. These counts move charge from anions to cations, so they compare only between sites with like neighbours, and to about 0.03 electron. In our tests an imbalance of under 0.2 electron followed the gradient poorly.", "Where the asymmetry is near 1, Vzz's sign and axis say little.", "The remaining notes are on the crystal's structure and ground state.", "The magnetic order is undecided, since the lowest states are too close to rank with confidence.", "The gap depends on the order: in r²SCAN and on the same k-points, another state, with opposed spins and no net moment, has a gap that is 0.09 eV wider."]}, "run_times": {"this_property": ["r²SCAN single point with electric field gradients (7 atoms, 320 k-points, spin-polarised): 25 s on 16 vCPUs (Intel Xeon).", "r²SCAN single point (7 atoms, 320 k-points, spin-polarised): 25 s on 16 vCPUs (Intel Xeon).", "Together these used 13 vCPU-minutes."]}}